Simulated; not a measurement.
{"material": "amorphous SiO₂/largely crystalline HfO₂ with an oxide layer of 75% B and 25% Ga", "family": "dipole layers between amorphous silica and largely crystalline hafnia", "design": {"dopant": "B", "codopant": "Ga", "share": 25}, "added_cations_1e14_per_cm2": {"B": 5.44, "Ga": 1.81}, "method": "Learned potentials made this structure. NEP89 quenched the two films, and PET-MAD relaxed them, and then, with every mass set to 25 u, melted the middle of the stack at 5000 K, held it at 3200 K for 4.5 ps, cooled it to 1400 K in 9 ps and then to 100 K, and relaxed it. r²SCAN at 500 eV (PAW, Γ point, dipole correction) then relaxed it for up to 12 steps, towards 0.12 eV/Å. Atoms tagged 0 stayed where the potentials put them, and those tagged 2 moved as one body. The undoped stacks' and crystalline oxides' values were calculated beforehand in the DFT code, with the same PAW files. A threshold shift is the vacuum step of a blank, which is the same stack with a layer of HfO₂, less this stack's.", "check_against_measurements": "This method missed its check: for six elements, differences between mean shifts were 0.32 V off, where 0.25 was allowed and predicting no change gives 0.44. That supports a large change's direction, and not its size. The other quantities are unchecked. No measured shift was compared for B. No measured shift was compared for Ga.", "limits": "There is no silicon channel, gate metal or fixed charge, and the layer was put at the interface by hand. The potentials have no explicit long-range electrostatics. PET-MAD's energies favour large dipoles more than r²SCAN's do, so it probably exaggerates differences between layers. The slab's free faces can set its gap. The melt's height is fixed by an assumed volume for each oxide, which the added thickness mostly repeats.", "note": "This is one small glass. Its step scatters from glass to glass by 0.6 to 1.2 V, depending on the layer, so only the mean of many is a prediction. A state's shares are as the DFT code divides it among the atoms, and another division would give other shares.", "zero_of_the_shifts": "The blank only adds HfO₂ to HfO₂, which should shift nothing, yet its vacuum step lies 0.26 ± 0.05 V from that of the stack with no layer, for an unknown cause. So the zero of these shifts is unsure by about that much, and those from the blank were mostly more negative than the measured ones.", "threshold_shift_of_all_cells_V": {"mean": 0.026, "standard_error": 0.08, "cells": 128, "mean_from_the_stack_with_no_layer": 0.29}, "r2SCAN": {"vacuum_step_hafnia_less_silica_eV": -0.051, "slab_gap_eV": 4.391, "highest_filled_state_shares": {"O": 0.95, "Si": 0.0, "Hf": 0.05, "B": 0.0, "Ga": 0.0}, "lowest_empty_state_shares": {"O": 0.56, "Si": 0.06, "Hf": 0.26, "B": 0.02, "Ga": 0.11}, "threshold_shift_V": -0.403, "largest_force_left_eV_per_angstrom": 0.069, "dopants": {"B": {"effective_coordination_number": 3.1, "oxygen_bond_angstrom": 1.385, "share_of_its_oxygens_on_Si": 0.31, "share_of_its_oxygens_on_Hf": 0.62}, "Ga": {"effective_coordination_number": 3.95, "oxygen_bond_angstrom": 1.883, "share_of_its_oxygens_on_Si": 0.0, "share_of_its_oxygens_on_Hf": 0.86}}, "Si_O_Si_bridges": 44, "oxygens_on_one_Si": 8, "O_O_bonds": 0}, "structure_from_the_learned_potentials": {"cell_angstrom": [10.5, 10.5, 29.0], "elements": "O O Si Si Si O O O Si O O Si O O Si O Si O Si Si O O O O O Si O Si O O O O Si O Si Si O O Si O O O O Si O O O O O O Si O O Si O O O O O O Si O Si O Si Si O O O Si Si O O O O O O O Hf O O Hf O Hf O Hf Hf O Hf O Hf Hf O O Hf O O O Hf O O O O O O Hf O O Hf O O Hf O O Hf O Hf O Hf O Hf Hf Hf O Hf O Hf O O O Hf O O O O O O O O O Hf O O Hf O O O O O B O B O Ga O O B O Ga B O B B O", "tags": "11100011100110011011101000011110000000100010011110101111001111101011100022111121112122111221121122212221122111211111211112212211121212112211111211111111111111111111", "positions_angstrom": [[6.321, 0.519, 10.761], [8.791, 0.948, 11.291], [1.283, 7.728, 11.818], [5.177, 0.056, 6.949], [10.236, 8.836, 7.335], [8.065, 0.122, 8.648], [5.178, 2.582, 12.599], [1.54, 0.325, 10.664], [8.977, 3.838, 12.661], [1.141, 4.42, 7.728], [4.697, 5.555, 5.768], [1.122, 4.229, 10.903], [10.158, 3.991, 11.541], [2.021, 5.082, 5.364], [1.091, 3.98, 6.162], [1.76, 9.047, 12.613], [4.407, 1.376, 13.389], [6.965, 6.523, 6.912], [7.828, 0.116, 10.283], [4.788, 5.104, 9.46], [2.567, 7.37, 10.874], [5.476, 10.496, 8.512], [8.49, 6.954, 9.315], [4.266, 1.364, 6.55], [8.49, 2.088, 6.919], [3.159, 6.142, 5.894], [2.283, 10.496, 5.578], [4.939, 0.191, 9.991], [1.053, 5.533, 9.865], [1.582, 2.852, 10.147], [3.161, 6.074, 13.782], [9.384, 10.019, 6.539], [2.674, 8.983, 6.092], [4.204, 9.258, 6.669], [2.622, 1.268, 6.562], [8.585, 3.684, 6.575], [8.774, 4.814, 7.756], [2.877, 6.382, 7.481], [2.256, 1.44, 9.716], [6.706, 0.15, 6.343], [2.934, 7.616, 5.21], [1.292, 8.655, 6.924], [0.253, 0.55, 13.002], [8.154, 0.487, 7.07], [1.854, 2.555, 5.984], [8.115, 9.063, 10.652], [3.267, 4.665, 9.277], [8.222, 10.352, 13.77], [5.409, 4.19, 10.586], [9.471, 7.399, 7.142], [5.942, 3.898, 12.057], [7.084, 4.106, 5.985], [4.84, 6.72, 9.696], [9.162, 0.896, 12.903], [7.534, 3.751, 11.931], [4.271, 9.291, 10.442], [10.009, 3.853, 5.729], [5.543, 4.683, 8.132], [2.95, 0.943, 12.791], [10.366, 7.855, 11.096], [9.31, 8.236, 9.944], [4.922, 7.482, 12.14], [1.636, 0.139, 12.285], [2.164, 1.002, 8.122], [4.149, 7.728, 10.76], [2.068, 5.464, 8.545], [9.081, 2.421, 13.459], [3.854, 1.385, 10.077], [5.668, 5.274, 12.88], [8.352, 6.4, 7.774], [6.032, 5.204, 6.658], [10.206, 9.215, 8.915], [9.494, 3.32, 22.145], [1.989, 10.181, 21.526], [5.669, 9.299, 19.147], [2.503, 5.03, 19.957], [1.019, 6.486, 12.889], [4.387, 8.422, 15.519], [3.431, 8.581, 21.975], [0.571, 8.499, 19.492], [10.125, 5.139, 20.117], [0.614, 8.442, 17.364], [10.073, 8.665, 23.79], [5.951, 3.688, 20.822], [2.019, 1.586, 23.451], [3.2, 1.545, 21.788], [6.594, 9.474, 14.588], [5.147, 5.742, 20.926], [10.261, 6.051, 14.912], [4.248, 3.363, 21.941], [8.806, 1.402, 21.941], [0.638, 0.084, 19.867], [8.971, 8.462, 17.289], [6.93, 4.737, 22.686], [6.082, 0.073, 20.819], [7.677, 4.482, 20.127], [9.885, 7.015, 21.904], [7.332, 7.728, 23.716], [6.056, 6.601, 22.765], [10.086, 3.618, 18.053], [10.0, 10.156, 21.65], [1.624, 3.537, 21.652], [2.1, 8.633, 23.605], [6.966, 2.029, 21.384], [5.338, 0.065, 13.578], [0.746, 6.907, 23.365], [1.843, 6.796, 21.666], [2.195, 1.59, 19.83], [5.899, 7.339, 19.744], [4.905, 6.98, 18.048], [2.012, 5.012, 23.674], [3.793, 2.283, 18.481], [7.479, 7.568, 15.756], [6.332, 2.375, 15.665], [8.731, 4.911, 18.462], [7.87, 0.027, 19.665], [8.839, 5.224, 21.906], [3.459, 7.967, 20.073], [0.806, 3.476, 19.639], [6.383, 7.308, 13.853], [1.851, 6.893, 19.643], [3.143, 5.157, 21.966], [0.631, 3.369, 23.346], [4.127, 0.654, 17.492], [8.502, 8.524, 22.311], [10.015, 1.404, 23.633], [4.483, 9.216, 17.405], [8.086, 1.741, 17.101], [0.88, 4.645, 15.394], [7.499, 10.318, 22.309], [8.267, 10.416, 17.776], [10.036, 5.195, 23.686], [1.059, 6.392, 17.855], [5.516, 8.372, 21.528], [7.538, 7.02, 21.168], [2.517, 8.876, 17.593], [4.061, 6.748, 23.026], [4.427, 0.005, 22.213], [10.397, 10.429, 17.939], [10.114, 1.773, 20.26], [5.207, 5.138, 17.262], [4.807, 1.572, 20.152], [7.187, 3.937, 17.316], [0.807, 10.254, 23.239], [3.356, 5.701, 16.467], [6.583, 9.923, 16.504], [9.155, 6.146, 16.636], [2.116, 3.388, 18.008], [6.09, 5.616, 15.55], [8.224, 7.249, 17.024], [2.206, 4.575, 12.114], [2.201, 5.646, 12.97], [5.064, 3.907, 18.99], [1.795, 4.84, 16.952], [1.116, 7.613, 15.472], [9.046, 5.107, 13.662], [7.231, 2.702, 16.699], [7.497, 6.732, 18.204], [3.036, 7.161, 15.295], [6.655, 6.703, 15.098], [4.419, 3.288, 16.705], [5.594, 6.612, 12.911], [4.973, 2.533, 15.714], [4.099, 1.998, 14.841]]}, "structure_after_r2SCAN": {"cell_angstrom": [10.5, 10.5, 29.0], "elements": "O O Si Si Si O O O Si O O Si O O Si O Si O Si Si O O O O O Si O Si O O O O Si O Si Si O O Si O O O O Si O O O O O O Si O O Si O O O O O O Si O Si O Si Si O O O Si Si O O O O O O O Hf O O Hf O Hf O Hf Hf O Hf O Hf Hf O O Hf O O O Hf O O O O O O Hf O O Hf O O Hf O O Hf O Hf O Hf O Hf Hf Hf O Hf O Hf O O O Hf O O O O O O O O O Hf O O Hf O O O O O B O B O Ga O O B O Ga B O B B O", "tags": "11100011100110011011101000011110000000100010011110101111001111101011100022111121112122111221121122212221122111211111211112212211121212112211111211111111111111111111", "positions_angstrom": [[6.375, 0.564, 10.743], [8.868, 0.96, 11.273], [1.353, 7.799, 11.827], [5.177, 0.056, 6.949], [10.236, 8.836, 7.335], [8.065, 0.122, 8.648], [5.286, 2.628, 12.577], [1.63, 0.367, 10.688], [9.063, 3.891, 12.695], [1.141, 4.42, 7.728], [4.697, 5.555, 5.768], [1.203, 4.268, 10.93], [10.256, 4.004, 11.582], [2.021, 5.082, 5.364], [1.091, 3.98, 6.162], [1.815, 9.117, 12.626], [4.546, 1.421, 13.398], [6.965, 6.523, 6.912], [7.877, 0.132, 10.291], [4.813, 5.13, 9.471], [2.643, 7.415, 10.908], [5.476, 10.496, 8.512], [8.514, 6.953, 9.32], [4.266, 1.364, 6.55], [8.49, 2.088, 6.919], [3.159, 6.142, 5.894], [2.283, 10.496, 5.578], [4.984, 0.226, 9.999], [1.082, 5.561, 9.87], [1.649, 2.891, 10.155], [3.292, 6.176, 13.772], [9.384, 10.019, 6.539], [2.674, 8.983, 6.092], [4.204, 9.258, 6.669], [2.622, 1.268, 6.562], [8.585, 3.684, 6.575], [8.774, 4.814, 7.756], [2.877, 6.382, 7.481], [2.308, 1.475, 9.714], [6.706, 0.15, 6.343], [2.934, 7.616, 5.21], [1.292, 8.655, 6.924], [0.348, 0.657, 13.0], [8.154, 0.487, 7.07], [1.854, 2.555, 5.984], [8.146, 9.073, 10.66], [3.29, 4.691, 9.276], [8.341, 10.358, 13.74], [5.479, 4.236, 10.585], [9.471, 7.399, 7.142], [6.033, 3.958, 12.056], [7.084, 4.106, 5.985], [4.872, 6.748, 9.7], [9.24, 0.932, 12.892], [7.632, 3.869, 11.933], [4.324, 9.333, 10.474], [10.009, 3.853, 5.729], [5.543, 4.683, 8.132], [3.059, 1.0, 12.836], [10.429, 7.887, 11.101], [9.337, 8.236, 9.962], [5.047, 7.531, 12.146], [1.734, 0.216, 12.313], [2.164, 1.002, 8.122], [4.228, 7.766, 10.789], [2.068, 5.464, 8.545], [9.107, 2.452, 13.45], [3.91, 1.431, 10.048], [5.73, 5.319, 12.887], [8.352, 6.4, 7.774], [6.032, 5.204, 6.658], [10.206, 9.215, 8.915], [9.869, 3.5, 22.105], [2.363, 10.36, 21.487], [6.066, 9.444, 19.103], [2.862, 5.23, 19.913], [1.126, 6.555, 12.898], [4.718, 8.504, 15.469], [3.806, 8.761, 21.935], [0.93, 8.669, 19.448], [10.453, 5.287, 20.086], [0.896, 8.578, 17.321], [10.447, 8.844, 23.75], [6.316, 3.851, 20.773], [2.394, 1.765, 23.412], [3.574, 1.724, 21.749], [6.693, 9.5, 14.594], [5.513, 5.921, 20.892], [10.499, 6.142, 14.855], [4.623, 3.542, 21.901], [9.18, 1.581, 21.901], [0.982, 0.252, 19.831], [9.253, 8.623, 17.174], [7.304, 4.916, 22.646], [6.451, 0.24, 20.794], [8.01, 4.674, 20.066], [10.26, 7.194, 21.864], [7.706, 7.907, 23.676], [6.431, 6.78, 22.725], [10.455, 3.828, 17.985], [10.374, 10.335, 21.61], [1.998, 3.716, 21.612], [2.474, 8.812, 23.565], [7.341, 2.195, 21.322], [5.466, 0.105, 13.531], [1.12, 7.087, 23.325], [2.217, 6.976, 21.626], [2.546, 1.751, 19.801], [6.294, 7.495, 19.711], [5.237, 7.118, 18.035], [2.386, 5.191, 23.634], [4.114, 2.405, 18.461], [7.701, 7.676, 15.701], [6.615, 2.52, 15.611], [9.065, 5.081, 18.406], [8.25, 0.175, 19.624], [9.213, 5.404, 21.866], [3.818, 8.222, 20.017], [1.148, 3.658, 19.621], [6.611, 7.332, 13.782], [2.244, 7.089, 19.582], [3.517, 5.337, 21.926], [1.006, 3.549, 23.306], [4.4, 0.728, 17.54], [8.876, 8.703, 22.272], [10.389, 1.584, 23.593], [4.82, 9.301, 17.411], [8.358, 1.87, 17.054], [1.127, 4.766, 15.369], [7.873, 10.497, 22.269], [8.575, 10.554, 17.729], [10.41, 5.374, 23.646], [1.302, 6.529, 17.86], [5.89, 8.552, 21.488], [7.914, 7.2, 21.134], [2.839, 8.889, 17.486], [4.435, 6.927, 22.987], [4.801, 0.184, 22.173], [10.707, 10.565, 17.901], [10.474, 1.951, 20.213], [5.466, 5.259, 17.245], [5.167, 1.728, 20.118], [7.508, 4.082, 17.271], [1.181, 10.434, 23.199], [3.608, 5.839, 16.475], [6.803, 10.032, 16.476], [9.425, 6.306, 16.574], [2.457, 3.551, 18.002], [6.354, 5.688, 15.522], [8.507, 7.405, 16.959], [2.309, 4.655, 12.11], [2.337, 5.728, 12.973], [5.384, 4.055, 18.961], [2.018, 4.974, 16.945], [1.365, 7.714, 15.439], [9.206, 5.142, 13.706], [7.52, 2.851, 16.648], [7.832, 6.927, 18.181], [3.274, 7.284, 15.303], [6.907, 6.771, 15.047], [4.711, 3.396, 16.678], [5.744, 6.658, 12.9], [5.254, 2.636, 15.684], [4.349, 2.05, 14.864]]}, "run_times": ["melt and quench of 2 cells with the learned potential PET-MAD, 64 runs (164 atoms): 2,203 to 5,410 s each on 4 vCPUs (AMD EPYC, Intel Xeon).", "r²SCAN relaxation, 128 runs (164 atoms): 99 to 746 s each on 16 vCPUs (AMD EPYC, Intel Xeon).", "HSE06 single point, 4 runs (164 atoms): 382 to 985 s each on 16 vCPUs (AMD EPYC, Intel Xeon)."]}